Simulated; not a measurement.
{"film": "amorphous InGaZnO₄ of low density (4.75 g/cm³)", "defect": "one added H", "method": "Plane-wave PAW DFT in VASP 6.6.1, with the potentials In_d, Ga_d_GW, Zn, O and H, at 450 eV, in a periodic amorphous cell of about 72 metal atoms, made self-consistent at the one k-point (¼, ¼, ¼). Each run begins with a rough one in PBEsol, which in a charged cell gives a BRMIX warning, as it starts from neutral atoms. Every run is a single point at a structure that r²SCAN relaxed in our DFT code, in a cell that a learned potential had quenched. A defect's structure is a minimum from a search about one site. It needn't be the lowest there, nor its charge the stable one. The cell has one defect for about 100 O, and a uniform background cancels any charge. Its O are matched to the perfect film's by the least movement, which also names any vacant site, and a distance from the defect is from the nearest of that site and its H. r²SCAN and LAK are meta-GGAs, and HSE06 is a screened hybrid. A shift is a core electron's binding energy, as XPS sees it, less its element's mean in the perfect cell. An initial-state shift has no hole, and is that of the depth of r²SCAN's 1s level, for the metals too. A shift with the hole comes from the cost in total energy of taking an electron from one atom's O 1s, In 3d, Ga 2p or Zn 2p shell and out of the cell, while the valence electrons relax, without spin, and the atoms and the other core electrons are held. That cost less the 1s level's depth is set against its mean over eight O, or two atoms of that metal, drawn at random from the perfect cell, and the difference is added to the initial-state shift. A defect's cell is aligned with the perfect one on the levels of the half of the atoms that lie furthest from the defect. The atoms described are any hydroxyl's O, the nearest metal to any H on metal and, where electrons are trapped, the nearby metal or pair of metals whose spheres gain most s electrons in r²SCAN. Beside an H, those must also match the metals that hold the electrons in our DFT code. If that leaves no O or no metal, the most changed one is added, which is that within 4 Å whose 1s level the defect moves most, up or down. In, Ga and Zn count as bonded to O within 2.65, 2.35 and 2.5 Å, and to H within 2.45, 2.2 and 2.25, and H to O within 1.3.", "film's_making": "The film is modelled by 8 cubic, periodic and stoichiometric cells of 168 atoms, with no surface and no hydrogen of their own. A learned potential cooled each from a melt, at 10 K/ps from 1,900 to 700 K, in a swollen box that it then released, which left it less dense, with wider voids. r²SCAN relaxed the cells to zero pressure, though a cube keeps a shear stress of about 1 GPa, and aged them: it put a vacancy (neutral, and +2) or a proton at each O, or a hydride beside each metal atom, relaxed, undid that and relaxed again, and kept any form that was over 0.04 eV lower with no O–O or metal–metal bond. A wider search can still find lower ones. A sputtered or ALD film isn't made so, and its structure may differ.", "known_errors": "An initial-state shift can have the wrong sign beside a defect: in our first 450 or so defects, r²SCAN's hole added 0.4 to 1.0 eV at a hydroxyl, and took 0.3 to 1.0 eV from a metal with trapped electrons, 0.2 ± 0.1 from a hydride's metal and 0.1 ± 0.2 from an O beside a vacancy. Beside a charged defect that was alone, with no free carriers, the shifts would be roughly 0.2 eV higher for each positive charge and lower for each negative one, which can be 100% of them, and that isn't added. The few drawn atoms leave the zero of the shifts with a hole unsure by about 0.04 eV, or 8% of a shift of 0.5 eV. In five defects' cells, a cutoff of 600 eV or four k-points moved r²SCAN's shifts by at most 0.01 eV, or 2% of their mean size. Between gases, such shifts were within about 5% of those of PySCF with all electrons, though each metal had only two or three gases. No larger cell was tried, and no second code has repeated a film.", "lab_check": "Against hydroxyls' measured O 1s shifts in eight crystalline hydroxides and oxyhydroxides, r²SCAN's were 14% (0.16 eV) off on average, mostly too small, which passes our bar of 25%. LAK's and HSE06's were 12% off. In amorphous InGaZnO₄, ZnGa₂O₄ and ZnAl₂O₄, seven separations of O 1s from a metal's line, less the same in that metal's own oxide, were 92% (0.23 eV) off in r²SCAN, which misses that bar, though the sources themselves scatter by 0.1 to 0.3 eV. The shifts of metal–metal bonds in GaSe and InSe had the right sign and were 33% too small, but are too few for a test. No shift at a vacancy or a hydride was checked.", "series": "XPS shifts: added H atoms in amorphous InGaZnO₄ of low density (4.75 g/cm³)", "cell": {"name": "cell 6, site 164", "atoms_with_no_defect": "In24 Ga24 Zn24 O96", "side_Å": 13.84, "film's_density_g/cm³": 4.75}, "charge": "−1", "hydrogen_is": "H on metal", "atoms_within_4_Å_of_the_defect_or_described_below,_by_their_numbers_in_this_cell,_xyz_in_Å": "H 168: 0.00 0.00 0.00; Ga 45: 0.68 0.00 1.40; O 120: -1.63 -1.39 -1.38; O 129: 0.91 -2.02 1.42; In 18: -0.37 -2.59 -0.28; Zn 69: -2.71 -0.43 -0.08; O 130: 0.31 2.11 1.79; O 82: 1.60 0.78 -2.44; O 140: -2.42 -0.50 1.85; O 97: 2.44 0.27 1.88; O 107: -0.05 0.12 3.15; In 6: -1.68 1.39 2.62; O 106: -3.00 1.38 -0.88; O 145: 0.15 3.25 -1.44; Ga 31: 1.76 2.50 -1.84; O 103: 1.53 -3.24 -0.93; In 23: -0.41 3.67 0.55; In 16: 2.90 -2.41 0.38; Zn 60: 3.69 0.87 0.55; O 131: -1.90 -3.20 1.04; O 105: 2.95 2.53 -0.41; O 144: 3.81 -0.62 -0.63; Zn 57: 0.74 -0.36 -3.84", "about_this_form": ["This form came from a search for H on metal, which usually isn't the lowest at this charge: in r²SCAN a hydroxyl beside a metal–metal bond is often lower."], "atoms": [{"line": "O 1s of atom 129", "is": "the most changed O within 4 Å", "neighbours_(and_how_many_O_each_metal_has)": "Ga at 1.87 Å (4 O), Ga at 2.03 Å (4 O), In at 2.21 Å (5 O), In at 2.28 Å (5 O)", "from_the_defect_Å": 2.63, "in_the_perfect_film": "Ga at 1.88 Å (4 O), Ga at 1.95 Å (4 O), In at 2.20 Å (5 O), In at 2.41 Å (5 O)", "moved_from_there_Å": 0.34, "initial-state_shift_in_r²SCAN_eV": 0.39, "of_which_the_change_from_the_perfect_film_eV": -0.67, "shift_with_the_hole_eV": {"r²SCAN": 0.33, "LAK": 0.35, "HSE06": 0.34}}, {"line": "Ga 2p of atom 45", "is": "the nearest metal to an H on metal", "neighbours": "O at 1.85, 1.90, 2.03 and 2.18 Å; H at 1.55 Å; nearest metal In at 2.87 Å", "from_the_defect_Å": 1.55, "in_the_perfect_film": "O at 1.80, 1.82, 1.88 and 1.91 Å; nearest metal In at 2.97 Å", "moved_from_there_Å": 0.23, "initial-state_shift_in_r²SCAN_eV": 0.15, "of_which_the_change_from_the_perfect_film_eV": -0.12, "shift_with_the_hole_eV": {"r²SCAN": -0.03, "LAK": 0.0, "HSE06": -0.06}}], "other_atoms_within_4_Å": {"columns": "the atom (and its neighbours), its distance from the defect in Å, its initial-state shift in r²SCAN, and the change in that from the perfect film, in eV", "rows": ["O 120 (In2Zn) 2.55 -0.39 -0.15", "In 18 (5 O) 2.63 -0.13 -0.07", "Zn 69 (4 O) 2.75 -0.43 0.00", "O 130 (In3Ga, was In2Ga) 2.78 -0.47 -0.19", "O 82 (InGaZn) 3.03 -0.31 0.01", "O 140 (InGaZn) 3.09 -0.25 -0.11", "O 97 (InGaZn2, was InGaZn) 3.09 -0.17 -0.08", "O 107 (In2Ga2) 3.16 -0.14 -0.54", "In 6 (5 O) 3.41 -0.09 0.00", "O 106 (InGaZn) 3.42 0.07 -0.06", "O 145 (InGaZn) 3.56 0.02 0.14", "Ga 31 (4 O) 3.57 -0.04 0.14", "O 103 (In3) 3.70 -0.29 -0.16", "In 23 (5 O) 3.73 0.12 -0.18", "In 16 (5 O) 3.79 0.07 -0.18", "Zn 60 (4 O) 3.83 0.19 0.00", "O 131 (In2Ga, was In2GaZn) 3.87 -0.48 -0.44", "O 105 (Ga2Zn) 3.91 0.36 0.13", "O 144 (In3Zn) 3.91 0.48 -0.09", "Zn 57 (4 O) 3.93 -0.21 0.09"]}, "initial-state_shifts_in_r²SCAN_of_the_cell's_96_O": {"mean_change_from_the_perfect_film_of_the_13_within_4_Å_eV": -0.17, "greatest_eV": {"here": 0.84, "at_the_same_sites_in_the_perfect_film": 1.05}, "number_over_+0.8_eV": {"here": 2, "at_the_same_sites_in_the_perfect_film": 2}}, "rough_addition_to_the_shifts_beside_the_defect_if_it_were_alone,_with_no_background_or_free_carriers,_as_a_point_charge_in_the_film's_calculated_static_permittivity_eV": -0.31, "mean_seconds_for_one_hole_on_16_vCPUs,_with_the_last_two_starting_from_r²SCAN's_orbitals": {"the start in PBEsol": 350, "r²SCAN": 536, "LAK": 625, "HSE06": 3014}, "run_times": ["r²SCAN ground state, with core levels and field gradients, in VASP, 2 runs (168 to 169 atoms): 659 to 1,453 s each on 16 vCPUs (Intel Xeon).", "single points with a core hole in r²SCAN, then LAK, then HSE06, in VASP, 2 runs (169 atoms): 3,682 to 5,370 s each on 16 vCPUs (AMD EPYC).", "LAK ground state, with core levels and field gradients, in VASP (169 atoms): 1,080 s on 16 vCPUs (AMD EPYC).", "HSE06 ground state, with core levels and field gradients, in VASP (169 atoms): 2,904 s on 16 vCPUs (Intel Xeon)."]}